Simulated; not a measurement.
{"formula": "GeWO4", "space_group": "C2/c", "property": "refractive index and optical absorption", "method": {"name": "r²SCAN+U by independent particles, moved to HSE06's gap, without excitons, local fields, phonons or spin–orbit coupling", "program": "dft", "known_error": "In our tests on 54 crystals with direct gaps over 1.2 eV, it missed the refractive index measured below the gap by 3% on average, while Abbe numbers were about a quarter too high, and absorption near the edge was often only half the measured."}, "notes": ["If p, d or f levels of W form a band edge, spin–orbit coupling mixes them, which can brighten a weak or forbidden transition, though not one that parity forbids, and can shrink the spread between polarisations.", "The onsets share the error of HSE06's gap. In our tests on 25 oxides of early transition metals to which it gave 2 to 4 eV, HSE06 missed the measured gap, mostly an edge of absorption, by 0.4 eV on average, and was usually too wide.", "Coordinates of k are in the reciprocal axes of the conventional cell.", "The remaining notes are on the crystal's structure and ground state.", "In our tests on oxides, the gap in r²SCAN with a U missed measured ones by 0.5 eV on average, and was about as often too wide as too narrow."], "structure": {"cell": {"a": 11.305, "b": 5.8, "c": 5.032, "beta": 112.15}, "sites": [["Ge", "4c", 0.25, 0.25, 0], ["W", "4e", 0, 0.1855, 0.25], ["O", "8f", 0.0994, 0.0929, 0.6368], ["O", "8f", 0.1183, 0.3739, 0.2176]], "relaxed_in": "r²SCAN+U (U = 3 eV on W)", "starting_structure": "a calculated one from the Open Quantum Materials Database"}, "values": {"refractive_index_at_long_wavelengths": 2.52, "electronic_permittivity": 6.37, "refractive_index_at_589_nm": 2.73, "refractive_index_at_589_nm_by_polarisation": {"along b": 2.42, "nearly perpendicular to the ab plane": 2.71, "at 5° from a": 3.04}, "birefringence_at_long_wavelengths": 0.46, "birefringence_at_589_nm": 0.624, "abbe_number": null, "onset_of_direct_absorption_at_1_per_μm_eV": 2.66, "onset_above_band_gap_eV": 0.06, "onset_of_direct_absorption_at_10_per_μm_eV": 3.13, "direct_absorption_at_589_nm_per_μm": 0, "efficiency_of_an_ideal_solar_cell_0.5_μm_thick_by_direct_absorption_percent": 9.2}, "ground_state": {"method": "r²SCAN+U", "program": "dft", "energy_above_hull_meV_per_atom": 239, "magnetic_order": "none"}, "notes_on_the_results": {"notes": ["Every transition is moved up by 0.64 eV, which makes the least direct gap 2.65 eV, as in HSE06. The band gap in HSE06 is 2.60 eV, and without phonons nothing is absorbed between the two.", "The transition across r²SCAN+U's least direct gap, at the zone-boundary point k = (1, 0, 0), is weak: its Kane energy 2|p|²/m is 0.51 eV, as a mean over polarisations. The first transition at that point whose mean Kane energy is 1 eV or more lies 1.59 eV higher.", "Some polarisation reaches 1 per μm at 2.65 eV, and at 2.86 eV all of them do, a spread of 0.21 eV. The first polarisation lies at 27° from a and the last at 41° from c, 82° apart.", "Up to 10 eV, the mean ε₂, smoothed by 0.1 eV, has peaks of 7.4 at 4.1 eV, 7.0 at 5.8 eV and 6.5 at 6.9 eV.", "The mean index rises by 0.2478 from 656 to 486 nm, for an Abbe number of 7.0, which doesn't count, since the crystal absorbs at or near those wavelengths.", "Sunlight (AM1.5G) offers 5.0 mA/cm² above the band gap of 2.60 eV, of which a film 500 nm thick on a mirror, with no reflection at its front, absorbs 4.3. With only the radiative loss of a perfect absorber with that gap, a film's efficiency would be 9.2%.", "The remaining notes are on the crystal's structure and ground state.", "Another structure of this formula, one from the Materials Project in space group Pnna, lies 159 meV per atom below the crystal."]}, "run_times": {"this_property": ["HSE06 single point with band energies (12 atoms, 60 k-points, bands at 4 k-points): 14 s on 16 vCPUs (AMD EPYC).", "r²SCAN+U single point with independent-particle optics (12 atoms, 256 k-points, 97 bands, k·p interpolation between the k-points): 83 s on 4 vCPUs (AMD EPYC).", "r²SCAN+U single point with independent-particle optics (12 atoms, 256 k-points, 1 k-point for the optics, 28 empty bands): 29 s on 4 vCPUs (AMD EPYC).", "Together these used 11 vCPU-minutes."]}}